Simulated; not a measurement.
{"formula": "Rb2TcS3", "space_group": "C2/m", "property": "refractive index and optical absorption", "method": {"name": "r²SCAN+rVV10 by independent particles, moved to HSE06's gap, without excitons, local fields, phonons or spin–orbit coupling", "program": "dft", "known_error": "We have no test on magnets, and in our tests on 54 other crystals with direct gaps over 1.2 eV, it missed the refractive index measured below the gap by 3% on average."}, "notes": ["The onsets share the error of HSE06's gap. In our one test on a magnet of a 4d or 5d metal HSE06's gap was about 2 eV wider than the measured one, and in 44 magnetic insulators of 3d metals it missed by 0.7 eV on average.", "The remaining notes are on the crystal's structure and ground state.", "Without a U, the gap in r²SCAN+rVV10 of a compound with moments on an open d shell can be several times too narrow.", "r²SCAN+rVV10 can choose the wrong magnetic order, or give one to a crystal that really has none."], "caution": "Some of these results are doubtful; see the notes after them.", "structure": {"cell": {"a": 13.234, "b": 6.865, "c": 9.607, "beta": 124.81}, "sites": [["Rb", "4i", 0.0842, 0, 0.3646], ["Rb", "4i", 0.2957, 0, 0.1844], ["Tc", "4i", 0.3914, 0, 0.8299], ["S", "4g", 0, 0.24, 0], ["S", "4i", 0.2051, 0, 0.7764], ["S", "4i", 0.3913, 0, 0.5998]], "relaxed_in": "r²SCAN+rVV10", "starting_structure": "a calculated one from the Open Quantum Materials Database"}, "values": {"refractive_index_at_long_wavelengths": 2.55, "electronic_permittivity": 6.62, "refractive_index_at_589_nm": 2.4, "refractive_index_at_589_nm_by_polarisation": {"at 8° from b": 2.08, "at 11° from a": 2.34, "nearly perpendicular to the ab plane": 2.79}, "birefringence_at_long_wavelengths": 0.831, "birefringence_at_589_nm": 0.708, "abbe_number": null, "onset_of_direct_absorption_at_1_per_μm_eV": 1.01, "onset_above_band_gap_eV": 0.04, "onset_of_direct_absorption_at_10_per_μm_eV": 1.05, "direct_absorption_at_589_nm_per_μm": 5.7, "efficiency_of_an_ideal_solar_cell_0.5_μm_thick_by_direct_absorption_percent": 29.5}, "ground_state": {"method": "r²SCAN+rVV10", "program": "dft", "energy_above_hull_meV_per_atom": 82, "magnetic_order": "antiferromagnetic"}, "notes_on_the_results": {"notes": ["Every transition is moved up by 0.63 eV, which makes the least direct gap 1.01 eV, as in HSE06. The band gap in HSE06 is 0.97 eV, and without phonons nothing is absorbed between the two.", "The transition across r²SCAN+rVV10's least direct gap is weak: its Kane energy 2|p|²/m is 0.20 eV, as a mean over polarisations. The first transition at that point whose mean Kane energy is 1 eV or more lies 2.99 eV higher. But absorption is strong just above that gap, so the transition across the least direct gap doesn't describe the edge.", "Some polarisation reaches 1 per μm at 1.01 eV, and at 1.33 eV all of them do, a spread of 0.31 eV. The first polarisation lies at 62° from a and the last at 13° from a, 68° apart.", "Up to 8 eV, the mean ε₂, smoothed by 0.1 eV, has 7 peaks, of which the lowest in energy and the most prominent are 6.2 at 1.1 eV, 4.6 at 3.2 eV, 8.6 at 4.2 eV and 4.7 at 6.4 eV.", "Light of 589 nm lies above the direct gap, so the index there is the real part of a complex one, which we haven't tested and which can change fast with the wavelength. The mean index doesn't rise from 656 nm to 486, where it is 2.33 and 2.32, so it has no Abbe number.", "The mean indices, the absorption, its onsets and the efficiency are from n and k averaged over the three principal polarisations, whose permittivities are the eigenvalues of the complex tensor. The electronic permittivity is the mean of those eigenvalues in the static limit, and so needn't be the mean index squared. At 589 nm the three polarisations have indices of 2.08, 2.35 and 2.78, and coefficients 4πk/λ of 2.8, 6.0 and 8.2 per μm. The onsets that are given for single polarisations are for linear ones, which needn't be these. Where the polarisations differ much, a real film or powder can be far from their mean, depending on its grains' size and orientation.", "Sunlight (AM1.5G) offers 49.8 mA/cm² above the band gap of 0.97 eV, of which a film 500 nm thick on a mirror, with no reflection at its front, absorbs 47.0. With only the radiative loss of a perfect absorber with that gap, a film's efficiency would be 29.5%. That is as uncertain as the absorption near the edge.", "The shift exceeds the gap that it corrects, so the strength of the absorption near the edge is uncertain. Where that absorption is strong, the index is uncertain too, even at long wavelengths. In a magnet one shift for all transitions is crude, and those within an ion's own shell, which colour many such crystals, are missing. Its magnetic order, with its orbitals, has less symmetry than the given structure, and so adds to any difference between polarisations. Domains, or warmth, would average that part out.", "HSE06 can hold up moments and open a false gap in a compound of a 4d or 5d metal that is really a metal, as many ruthenates and molybdates are."]}, "run_times": {"this_property": ["HSE06 single point with band energies (24 atoms, 12 k-points, bands at 4 k-points, spin-polarised): 57 s on 32 vCPUs (Intel Xeon).", "PBEsol+U single point (24 atoms, 6 k-points, spin-polarised): 15 s on 4 vCPUs (Intel Xeon).", "PBEsol+U single point (24 atoms, 6 k-points, spin-polarised): 9 s on 16 vCPUs (Intel Xeon).", "PBEsol+U search for the lowest filling of the orbitals (24 atoms, 6 k-points, spin-polarised, light settings): 41 s on 4 vCPUs (Intel Xeon).", "HSE06 single point with band energies (24 atoms, 12 k-points, bands at 4 k-points, spin-polarised): 14 min on 32 vCPUs (Intel Xeon).", "r²SCAN+rVV10 single point with independent-particle optics, 2 runs (24 atoms, 72 k-points, spin-polarised): 2.7 min (1 k-point for the optics, 51 empty bands) and 2.0 h (146 empty bands, k·p interpolation between the k-points) on 16 vCPUs (Intel Xeon).", "Together these used 41 vCPU-hours."]}}